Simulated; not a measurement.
{"formula": "Na6VH8", "space_group": "Fm-3m", "property": "electric field gradients and quadrupole couplings", "method": {"name": "r²SCAN", "program": "dft", "known_error": "In our tests on 74 crystals, none a known magnet or with a U, 83 quadrupole couplings lay typically 10% from the measured ones, but small ones can be far off, and in four salts with nearly degenerate d orbitals Fe's Mössbauer splittings were mostly 1.6 to 3 times too large."}, "notes": ["The gradients are for atoms at rest. Vzz is the tensor's principal value of largest size. A coupling is the size of eQVzz/h, for the isotope's tabulated quadrupole moment Q (Stone, IAEA, INDC(NDS)-0833, 2021). A site's number counts its element's sites in the structure's order.", "The gradients are those of the magnetic state, whose order, uneven filling of the orbitals or slight distortion can give a site a gradient or an asymmetry that the structure's symmetry forbids. Where it makes a site's atoms differ, the largest is given. An NQR line leaves out the hyperfine field of that order, which would split it.", "Our tests had no ²H.", "The remaining notes are on the crystal's structure and ground state.", "r²SCAN can choose the wrong magnetic order, or give one to a crystal that really has none."], "caution": "The crystal's structure or ground state is in some doubt; see the notes after the results.", "structure": {"cell": {"a": 9.32}, "sites": [["Na", "24d", 0, 0.25, 0.25], ["V", "4a", 0, 0, 0], ["H", "8c", 0.25, 0.25, 0.25], ["H", "24e", 0.2042, 0, 0]], "relaxed_in": "r²SCAN", "starting_structure": "a calculated one, made by putting other elements into a structure from the Materials Project or the Crystallography Open Database and relaxing it with the learned potential PET-OMat"}, "values": {"sites": {"Na": {"Vzz_1e21_V_per_m2": 1.31, "asymmetry": 0.6, "Vzz_axis": "along ⟨110⟩", "isotope": "23Na", "quadrupole_coupling_size_MHz": 3.29, "highest_NQR_line_MHz": 1.74}, "V": {"Vzz_1e21_V_per_m2": -0.012, "asymmetry": 0.0, "isotope": "51V", "quadrupole_coupling_size_MHz": 0.015, "highest_NQR_line_MHz": 0.003}, "H1": {"Vzz_1e21_V_per_m2": 0.0}, "H2": {"Vzz_1e21_V_per_m2": 0.34, "asymmetry": 0.0, "isotope": "2H", "quadrupole_coupling_size_MHz": 0.023, "highest_NQR_line_MHz": 0.017}}}, "ground_state": {"method": "r²SCAN", "program": "dft", "energy_above_hull_meV_per_atom": 0, "magnetic_order": "antiferromagnetic"}, "notes_on_the_results": {"notes": ["The remaining notes are on the crystal's structure and ground state.", "Without a U, the gap in r²SCAN of a compound with moments on an open d shell can be several times too narrow."]}, "run_times": {"this_property": ["r²SCAN single point with electric field gradients (30 atoms, 108 k-points, spin-polarised): 21 s on 16 vCPUs (Intel Xeon)."]}}